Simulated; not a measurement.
{"formula": "Gd3BiO7", "space_group": "Cmcm", "property": "shifts of the vibrations at Γ with pressure", "method": {"name": "harmonic modes at Γ, from force constants by displacements in r²SCAN, in cells with 2% less and more volume, with the shape and atoms relaxed, in the same magnetic order", "program": "The DFT code, with our own scripts for the modes and their slopes", "known_error": "We haven't tested a magnet's slopes against measurement, but in 14 insulators without moments, half of 62 measured slopes, all under 10 cm⁻¹ per GPa, were met within 0.4."}, "notes": ["A Grüneisen parameter is −d ln ν/d ln V, and a slope is that times the frequency over the bulk modulus, both at zero pressure and 0 K.", "In our tests, two codes' Grüneisen parameters differed by up to 0.15 for lines above 170 cm⁻¹, and mostly by up to 0.4 for those from 90 to 150, and none under 90 was compared. For a line near 90 cm⁻¹ that pressure softens fast, they were −5.9 and −4.4.", "Polar modes are taken at their transverse frequencies.", "The magnetic order lowers the symmetry, and so splits some lines. Their means are given.", "The vibrations are calculated without spin–orbit coupling, which can shift them with such heavy atoms.", "The remaining notes are on the crystal's structure and ground state.", "The gap in r²SCAN is typically 20 to 30% too narrow, by our tests.", "r²SCAN can choose the wrong magnetic order, or give one to a crystal that really has none."], "caution": "The crystal's structure or ground state is in some doubt; see the notes after the results.", "values": {"highest_mode_slope_cm-1_per_GPa": 5.8, "highest_mode_gruneisen_parameter": 1.27, "least_gruneisen_parameter_of_modes_from_50_cm-1": -0.2, "modes": [{"frequency_cm-1": 55, "symmetry": "Au", "allowed_in": "neither Raman nor infrared", "gruneisen_parameter": 11.1, "slope_cm-1_per_GPa": 4.0, "kinetic_energy_and_motion": "Gd 94%"}, {"frequency_cm-1": 63, "symmetry": "B3u", "allowed_in": "infrared", "gruneisen_parameter": 9.5, "slope_cm-1_per_GPa": 3.9, "kinetic_energy_and_motion": "Gd 87%"}, {"frequency_cm-1": 67, "symmetry": "B1u", "allowed_in": "infrared", "gruneisen_parameter": 8.4, "slope_cm-1_per_GPa": 3.7, "kinetic_energy_and_motion": "Gd 86%"}, {"frequency_cm-1": 84, "symmetry": "Au", "allowed_in": "neither Raman nor infrared", "gruneisen_parameter": -0.2, "slope_cm-1_per_GPa": -0.1, "kinetic_energy_and_motion": "Gd 75%, Bi 16%"}, {"frequency_cm-1": 84, "symmetry": "B2u", "allowed_in": "infrared", "gruneisen_parameter": 1.2, "slope_cm-1_per_GPa": 0.7, "kinetic_energy_and_motion": "Gd 66%, Bi 27%"}, {"frequency_cm-1": 101, "symmetry": "B1g", "allowed_in": "Raman", "gruneisen_parameter": 0.7, "slope_cm-1_per_GPa": 0.5, "kinetic_energy_and_motion": "Gd 96%"}, {"frequency_cm-1": 106, "symmetry": "B1u", "allowed_in": "infrared", "gruneisen_parameter": 2.2, "slope_cm-1_per_GPa": 1.5, "kinetic_energy_and_motion": "Gd 74%, Bi 25%"}, {"frequency_cm-1": 114, "symmetry": "B3u", "allowed_in": "infrared", "gruneisen_parameter": 1.5, "slope_cm-1_per_GPa": 1.1, "kinetic_energy_and_motion": "Gd 82%"}, {"frequency_cm-1": 119, "symmetry": "B1g", "allowed_in": "Raman", "gruneisen_parameter": 1.6, "slope_cm-1_per_GPa": 1.2, "kinetic_energy_and_motion": "Gd 90%"}, {"frequency_cm-1": 120, "symmetry": "B1u", "allowed_in": "infrared", "gruneisen_parameter": 1.6, "slope_cm-1_per_GPa": 1.3, "kinetic_energy_and_motion": "Gd 64%, Bi 34%"}, {"frequency_cm-1": 124, "symmetry": "B1u", "allowed_in": "infrared", "gruneisen_parameter": 2.1, "slope_cm-1_per_GPa": 1.7, "kinetic_energy_and_motion": "Bi 67%, O 31%"}, {"frequency_cm-1": 124, "symmetry": "B2g", "allowed_in": "Raman", "gruneisen_parameter": 1.7, "slope_cm-1_per_GPa": 1.4, "kinetic_energy_and_motion": "Gd 71%, O 29%"}, {"frequency_cm-1": 127, "symmetry": "Au", "allowed_in": "neither Raman nor infrared", "gruneisen_parameter": 1.7, "slope_cm-1_per_GPa": 1.4, "kinetic_energy_and_motion": "Bi 60%, Gd 22%, O 18%"}, {"frequency_cm-1": 131, "symmetry": "Ag", "allowed_in": "Raman", "gruneisen_parameter": 1.7, "slope_cm-1_per_GPa": 1.4, "kinetic_energy_and_motion": "Gd 95%"}, {"frequency_cm-1": 153, "symmetry": "B2u", "allowed_in": "infrared", "gruneisen_parameter": 2.1, "slope_cm-1_per_GPa": 2.1, "kinetic_energy_and_motion": "Gd 93%"}, {"frequency_cm-1": 155, "symmetry": "B3u", "allowed_in": "infrared", "gruneisen_parameter": 1.2, "slope_cm-1_per_GPa": 1.2, "kinetic_energy_and_motion": "Gd 52%, Bi 26%, O 22%"}, {"frequency_cm-1": 162, "symmetry": "B3g", "allowed_in": "Raman", "gruneisen_parameter": 1.8, "slope_cm-1_per_GPa": 1.9, "kinetic_energy_and_motion": "Gd 97%"}, {"frequency_cm-1": 164, "symmetry": "B2u", "allowed_in": "infrared", "gruneisen_parameter": 2.0, "slope_cm-1_per_GPa": 2.1, "kinetic_energy_and_motion": "Gd 44%, Bi 28%, O 27%"}, {"frequency_cm-1": 177, "symmetry": "Ag", "allowed_in": "Raman", "gruneisen_parameter": 0.86, "slope_cm-1_per_GPa": 1.0, "kinetic_energy_and_motion": "Gd 95%"}, {"frequency_cm-1": 184, "symmetry": "B1u", "allowed_in": "infrared", "gruneisen_parameter": 1.71, "slope_cm-1_per_GPa": 2.1, "kinetic_energy_and_motion": "O 79%, Bi 19%"}, {"frequency_cm-1": 186, "symmetry": "B2g", "allowed_in": "Raman", "gruneisen_parameter": 2.96, "slope_cm-1_per_GPa": 3.6, "kinetic_energy_and_motion": "O 73%, Gd 27%"}, {"frequency_cm-1": 187, "symmetry": "B1g", "allowed_in": "Raman", "gruneisen_parameter": 2.5, "slope_cm-1_per_GPa": 3.0, "kinetic_energy_and_motion": "O 90%"}, {"frequency_cm-1": 192, "symmetry": "B2u", "allowed_in": "infrared", "gruneisen_parameter": 1.21, "slope_cm-1_per_GPa": 1.5, "kinetic_energy_and_motion": "Bi 64%, Gd 18%, O 18%"}, {"frequency_cm-1": 195, "symmetry": "B2u", "allowed_in": "infrared", "gruneisen_parameter": 1.62, "slope_cm-1_per_GPa": 2.1, "kinetic_energy_and_motion": "Gd 62%, Bi 23%, O 16%"}, {"frequency_cm-1": 231, "symmetry": "B1u", "allowed_in": "infrared", "gruneisen_parameter": 2.44, "slope_cm-1_per_GPa": 3.7, "kinetic_energy_and_motion": "O 90%"}, {"frequency_cm-1": 246, "symmetry": "B1g", "allowed_in": "Raman", "gruneisen_parameter": 2.04, "slope_cm-1_per_GPa": 3.3, "kinetic_energy_and_motion": "O 100%"}, {"frequency_cm-1": 248, "symmetry": "B2u", "allowed_in": "infrared", "gruneisen_parameter": 1.54, "slope_cm-1_per_GPa": 2.5, "kinetic_energy_and_motion": "O 55%, Gd 40%"}, {"frequency_cm-1": 261, "symmetry": "B2u", "allowed_in": "infrared", "gruneisen_parameter": 1.68, "slope_cm-1_per_GPa": 2.9, "kinetic_energy_and_motion": "O 83%"}, {"frequency_cm-1": 271, "symmetry": "B3u", "allowed_in": "infrared", "gruneisen_parameter": 2.08, "slope_cm-1_per_GPa": 3.7, "kinetic_energy_and_motion": "O 89%"}, {"frequency_cm-1": 274, "symmetry": "B3g", "allowed_in": "Raman", "gruneisen_parameter": 1.91, "slope_cm-1_per_GPa": 3.4, "kinetic_energy_and_motion": "O 100%"}, {"frequency_cm-1": 282, "symmetry": "Ag", "allowed_in": "Raman", "gruneisen_parameter": 2.11, "slope_cm-1_per_GPa": 3.9, "kinetic_energy_and_motion": "O 92%"}, {"frequency_cm-1": 290, "symmetry": "B3u", "allowed_in": "infrared", "gruneisen_parameter": 1.12, "slope_cm-1_per_GPa": 2.1, "kinetic_energy_and_motion": "O 79%"}, {"frequency_cm-1": 292, "symmetry": "Au", "allowed_in": "neither Raman nor infrared", "gruneisen_parameter": 1.69, "slope_cm-1_per_GPa": 3.2, "kinetic_energy_and_motion": "O 94%"}, {"frequency_cm-1": 297, "symmetry": "B1u", "allowed_in": "infrared", "gruneisen_parameter": 1.56, "slope_cm-1_per_GPa": 3.0, "kinetic_energy_and_motion": "O 92%"}, {"frequency_cm-1": 304, "symmetry": "Ag", "allowed_in": "Raman", "gruneisen_parameter": 1.66, "slope_cm-1_per_GPa": 3.3, "kinetic_energy_and_motion": "O 99%"}, {"frequency_cm-1": 310, "symmetry": "Au", "allowed_in": "neither Raman nor infrared", "gruneisen_parameter": 1.01, "slope_cm-1_per_GPa": 2.1, "kinetic_energy_and_motion": "O 78%, Bi 18%"}, {"frequency_cm-1": 312, "symmetry": "B3g", "allowed_in": "Raman", "gruneisen_parameter": 1.44, "slope_cm-1_per_GPa": 2.9, "kinetic_energy_and_motion": "O 100%"}, {"frequency_cm-1": 331, "symmetry": "B1u", "allowed_in": "infrared", "gruneisen_parameter": 1.5, "slope_cm-1_per_GPa": 3.2, "kinetic_energy_and_motion": "O 96%"}, {"frequency_cm-1": 340, "symmetry": "Ag", "allowed_in": "Raman", "gruneisen_parameter": 1.31, "slope_cm-1_per_GPa": 2.9, "kinetic_energy_and_motion": "O 100%"}, {"frequency_cm-1": 342, "symmetry": "B2g", "allowed_in": "Raman", "gruneisen_parameter": 1.36, "slope_cm-1_per_GPa": 3.0, "kinetic_energy_and_motion": "O 99%"}, {"frequency_cm-1": 345, "symmetry": "B3u", "allowed_in": "infrared", "gruneisen_parameter": 1.74, "slope_cm-1_per_GPa": 3.9, "kinetic_energy_and_motion": "O 94%"}, {"frequency_cm-1": 345, "symmetry": "B3g", "allowed_in": "Raman", "gruneisen_parameter": 1.63, "slope_cm-1_per_GPa": 3.7, "kinetic_energy_and_motion": "O 100%"}, {"frequency_cm-1": 363, "symmetry": "B1g", "allowed_in": "Raman", "gruneisen_parameter": 1.85, "slope_cm-1_per_GPa": 4.4, "kinetic_energy_and_motion": "O 97%"}, {"frequency_cm-1": 380, "symmetry": "B2u", "allowed_in": "infrared", "gruneisen_parameter": 1.34, "slope_cm-1_per_GPa": 3.3, "kinetic_energy_and_motion": "O 87%"}, {"frequency_cm-1": 406, "symmetry": "B2u", "allowed_in": "infrared", "gruneisen_parameter": 1.11, "slope_cm-1_per_GPa": 3.0, "kinetic_energy_and_motion": "O 96%"}, {"frequency_cm-1": 408, "symmetry": "Ag", "allowed_in": "Raman", "gruneisen_parameter": 1.16, "slope_cm-1_per_GPa": 3.1, "kinetic_energy_and_motion": "O 100%"}, {"frequency_cm-1": 424, "symmetry": "B3u", "allowed_in": "infrared", "gruneisen_parameter": 1.43, "slope_cm-1_per_GPa": 4.0, "kinetic_energy_and_motion": "O 95%"}, {"frequency_cm-1": 431, "symmetry": "B1g", "allowed_in": "Raman", "gruneisen_parameter": 1.37, "slope_cm-1_per_GPa": 3.9, "kinetic_energy_and_motion": "O 99%"}, {"frequency_cm-1": 434, "symmetry": "B3g", "allowed_in": "Raman", "gruneisen_parameter": 1.24, "slope_cm-1_per_GPa": 3.5, "kinetic_energy_and_motion": "O 98%"}, {"frequency_cm-1": 453, "symmetry": "B2u", "allowed_in": "infrared", "gruneisen_parameter": 1.26, "slope_cm-1_per_GPa": 3.7, "kinetic_energy_and_motion": "O 94%"}, {"frequency_cm-1": 454, "symmetry": "B1g", "allowed_in": "Raman", "gruneisen_parameter": 1.56, "slope_cm-1_per_GPa": 4.6, "kinetic_energy_and_motion": "O 100%"}, {"frequency_cm-1": 484, "symmetry": "B3u", "allowed_in": "infrared", "gruneisen_parameter": 1.43, "slope_cm-1_per_GPa": 4.5, "kinetic_energy_and_motion": "O 98%"}, {"frequency_cm-1": 503, "symmetry": "Ag", "allowed_in": "Raman", "gruneisen_parameter": 1.13, "slope_cm-1_per_GPa": 3.7, "kinetic_energy_and_motion": "O 100%"}, {"frequency_cm-1": 523, "symmetry": "B1u", "allowed_in": "infrared", "gruneisen_parameter": 1.65, "slope_cm-1_per_GPa": 5.7, "kinetic_energy_and_motion": "O 94%; stretches Bi–O"}, {"frequency_cm-1": 555, "symmetry": "B2g", "allowed_in": "Raman", "gruneisen_parameter": 1.39, "slope_cm-1_per_GPa": 5.0, "kinetic_energy_and_motion": "O 100%; stretches Bi–O"}, {"frequency_cm-1": 574, "symmetry": "B3g", "allowed_in": "Raman", "gruneisen_parameter": 1.39, "slope_cm-1_per_GPa": 5.2, "kinetic_energy_and_motion": "O 100%; stretches Bi–O"}, {"frequency_cm-1": 577, "symmetry": "Au", "allowed_in": "neither Raman nor infrared", "gruneisen_parameter": 1.54, "slope_cm-1_per_GPa": 5.8, "kinetic_energy_and_motion": "O 96%; stretches Bi–O"}, {"frequency_cm-1": 577, "symmetry": "B2u", "allowed_in": "infrared", "gruneisen_parameter": 1.36, "slope_cm-1_per_GPa": 5.2, "kinetic_energy_and_motion": "O 96%; stretches Bi–O"}, {"frequency_cm-1": 608, "symmetry": "B3u", "allowed_in": "infrared", "gruneisen_parameter": 1.36, "slope_cm-1_per_GPa": 5.4, "kinetic_energy_and_motion": "O 97%; stretches Bi–O"}, {"frequency_cm-1": 630, "symmetry": "B1g", "allowed_in": "Raman", "gruneisen_parameter": 1.17, "slope_cm-1_per_GPa": 4.8, "kinetic_energy_and_motion": "O 100%; stretches Bi–O"}, {"frequency_cm-1": 643, "symmetry": "B1u", "allowed_in": "infrared", "gruneisen_parameter": 1.41, "slope_cm-1_per_GPa": 5.9, "kinetic_energy_and_motion": "O 97%; stretches Bi–O"}, {"frequency_cm-1": 643, "symmetry": "Ag", "allowed_in": "Raman", "gruneisen_parameter": 1.29, "slope_cm-1_per_GPa": 5.4, "kinetic_energy_and_motion": "O 100%; stretches Bi–O"}, {"frequency_cm-1": 696, "symmetry": "B3g", "allowed_in": "Raman", "gruneisen_parameter": 1.27, "slope_cm-1_per_GPa": 5.8, "kinetic_energy_and_motion": "O 99%; stretches Bi–O"}], "bulk_modulus_GPa": 153, "percent_change_of_axes_for_1_percent_of_volume": {"a": 0.39, "b": 0.32, "c": 0.29}}, "structure": {"cell": {"a": 7.6, "b": 10.774, "c": 7.704}, "sites": [["Gd", "4a", 0, 0, 0], ["Gd", "8g", 0.2342, 0.2648, 0.25], ["Bi", "4b", 0, 0.5, 0], ["O", "4c", 0, 0.1366, 0.25], ["O", "4c", 0, 0.4202, 0.25], ["O", "4c", 0, 0.8698, 0.25], ["O", "16h", 0.2052, 0.3744, 0.5298]], "relaxed_in": "r²SCAN", "starting_structure": "a guess, made by putting other elements into another crystal's structure, and relaxing or resizing it with learned potentials"}, "ground_state": {"method": "r²SCAN", "program": "dft", "energy_above_hull_meV_per_atom": 7, "magnetic_order": "antiferromagnetic", "kind_of_order_is_decided_in_this_method": false}, "notes_on_the_results": {"notes": ["A separate calculation of its harmonic spectrum, by frozen waves, found no imaginary mode at its own wavevectors.", "The remaining notes are on the crystal's structure and ground state.", "The crystal lies 7 meV per atom above another structure of this formula, one built by analogy with a form of Gd₃TaO₇, in space group P-1.", "The magnetic order is undecided, since the lowest states are too close to rank with confidence."]}, "run_times": {"this_property": ["r²SCAN relaxation in a fixed cell, 6 runs (22 atoms, 128 k-points, spin-polarised): from 86 s (3 steps) to 2.1 min (4 steps) on 16 vCPUs (AMD EPYC), summing to 10 min.", "r²SCAN finite-difference Γ-point phonons with their ground state, 3 runs (22 atoms, 48 k-points, spin-polarised): 14 to 55 min each on 16 vCPUs (AMD EPYC), summing to 86 min.", "Together these used 26 vCPU-hours."]}}